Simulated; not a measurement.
{"formula": "Pd3Bi2As2", "space_group": "P2_1/c", "property": "relaxed structure and formation energy", "method": {"name": "r²SCAN", "program": "dft", "known_error": "On compounds other than oxides and halides in our tests, it missed measured formation enthalpies by 0.06 eV per atom and volumes by 1.6% on average. Its competing phases and elements may have used any of our builds. Put on one zero, their energies agreed within 0.13 meV per atom in nine of ten, but about one magnetic run in fifty ended in another state."}, "notes": ["The values with spin–orbit coupling rest on a further run, with no atom moved. All the others leave it out. In our tests on four compounds of Pb, formation energies lay 0.12 eV per atom below measured enthalpies on average without the coupling, and 0.03 below with it.", "The hull is built from a list of measured and predicted phases of these elements, in the same method. Most of those were relaxed by a learned potential and then loosely by DFT, which in a few left the potential's cell as it was.", "In our tests the cohesive energies of 22 transition metals missed by 0.4 eV per atom on average, and a compound carries its elements' errors in proportion.", "Without spin–orbit coupling, which lowers free atoms of Tl, Pb, Bi and Po, the cohesive energy is too high.", "The states at the Fermi level are averaged over about 0.1 eV.", "A label such as Pd1 counts that element's sites, in the structure's order.", "The formation energy is relative to fcc Pd (ferromagnetic in r²SCAN, unlike the real metal; the moments lower that metal by about 10 meV per Pd atom), rhombohedral Bi and black As (not its usual form).", "Our list of phases has no other structure of this formula, so none was compared."], "structure": {"cell": {"a": 6.639, "b": 7.109, "c": 6.877, "beta": 111.69}, "sites": [["Pd", "2a", 0, 0, 0], ["Pd", "4e", 0.3148, 0.0288, 0.7959], ["Bi", "4e", 0.1487, 0.6517, 0.903], ["As", "4e", 0.3547, 0.1591, 0.1523]], "relaxed_in": "r²SCAN", "before_relaxation": {"source": "a calculated one from the Alexandria database", "space_group": "P2_1/c", "cell": {"a": 6.671, "b": 7.23, "c": 6.944, "beta": 112.71}, "sites": [["Pd", "2a", 0, 0, 0], ["Pd", "4e", 0.3159, 0.0279, 0.7976], ["Bi", "4e", 0.1494, 0.6557, 0.9035], ["As", "4e", 0.3548, 0.1641, 0.1508]]}}, "values": {"formation_energy_eV_per_atom": -0.228, "energy_above_hull_meV_per_atom": 91, "cohesive_energy_eV_per_atom": 3.46, "band_gap_eV": 0.0, "states_at_fermi_level_per_eV_per_atom": 0.5, "unenhanced_sommerfeld_coefficient_mJ_per_K2_per_mol_of_atoms": 1.17, "density_g_per_cm3": 9.77, "volume_Å3_per_atom": 21.54, "magnetic_order": "none", "formation_energy_with_spin_orbit_eV_per_atom": -0.204, "band_gap_with_spin_orbit_eV": 0.0, "states_at_fermi_level_with_spin_orbit_per_eV_per_atom": 0.48, "dimensions_of_bonding": 3, "is_polar": false, "nearest_neighbours_Å": {"Pd–As": 2.47, "Pd–Bi": 2.79}, "neighbours": {"Pd1": "2 As at 2.47 Å (180° apart), 4 Bi (2 at 2.79 and 2 at 2.83 Å) and 2 Pd at 2.92 Å", "Pd2": "3 As (2 at 2.48 and 1 at 2.54 Å), 3 Bi (1 at 2.82, 1 at 3.00 and 1 at 3.09 Å) and 2 Pd at 2.92 and 3.00 Å", "Bi": "5 Pd at 2.79 to 3.09 Å and 1 As at 3.39 Å [2 more As at 3.49 to 3.57 Å]", "As": "4 Pd (1 at 2.47, 2 at 2.48 and 1 at 2.54 Å) and 1 Bi at 3.39 Å"}, "shortest_distances_of_other_pairs_Å": {"Bi–Bi": 3.5}, "lowest_mixture_of_other_formulas": [{"formula": "PdBi", "space_group": "P6_3/mmc", "share_of_atoms": 0.571, "formation_energy_eV_per_atom": -0.298, "structure_is_from": "the Materials Project"}, {"formula": "PdAs2", "space_group": "Pa-3", "share_of_atoms": 0.429, "formation_energy_eV_per_atom": -0.345, "structure_is_from": "the Materials Project"}], "energy_above_that_mixture_meV_per_atom": 91}, "notes_on_the_results": {"notes": ["DFT reaches this structure both by itself and after a learned potential has taken the relaxation's first steps. No distortion of lower symmetry was looked for, except any that an order of spins or orbitals brings, so the crystal may be unstable against one.", "Through its 2 As, Pd1 shares corners with 6 Pd (Pd–As–Pd 71 to 118°). Through its 3 As, Pd2 shares an edge with 1 Pd, and corners with 7 Pd (Pd–As–Pd 71 to 136°). That count leaves out Bi.", "No lower state came from starting with parallel spins."]}, "run_times": {"relaxation_and_ground_state": ["The learned potential PET-MAD, first guess at the structure, which DFT may not use (14 atoms): 11 s on 4 vCPUs (AMD EPYC).", "r²SCAN single point, 3 runs (14 atoms): from 26 s (120 k-points, light settings) to 39 s (36 k-points, spin-polarised) on 4 vCPUs (Intel Xeon), summing to 95 s.", "r²SCAN single point, 3 runs (14 atoms): from 16 s (120 k-points, spin-polarised, light settings) to 27 s (300 k-points) on 16 vCPUs (Intel Xeon), summing to 62 s.", "r²SCAN relaxation, 2 runs (14 atoms): 10 s (48 k-points, 4 steps) and 82 s (150 k-points, 15 steps) on 16 vCPUs (Intel Xeon).", "r²SCAN single point with band energies (14 atoms, 144 k-points, bands at 243 k-points): 44 s on 16 vCPUs (Intel Xeon).", "r²SCAN single point with density of states (14 atoms, 72 k-points, 576-point k-mesh for the density of states): 12 s on 16 vCPUs (Intel Xeon).", "r²SCAN+SOC single point with density of states (14 atoms, 72 k-points, 576-point k-mesh for the density of states): 1.9 min on 16 vCPUs (Intel Xeon).", "Together these used 93 vCPU-minutes."]}}